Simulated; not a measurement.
{"formula": "Li4Yb3Ge2N6", "space_group": "C2/m", "property": "optical response and colour of a metal", "method": {"name": "r²SCAN", "program": "dft", "known_error": "In our tests on 21 metals, its reflectance near 633 nm missed the measured one by 4 percentage points in the median, but by 19 to 28 in copper, TiN and AuAl₂, and in an earlier test by 38 in VN."}, "notes": ["The spectrum is that of independent particles, without local fields or spin–orbit coupling. The free electrons' damping isn't calculated, but taken as 0.1 eV. The transitions between bands are smeared by 0.1 eV, and their lifetimes, which would smooth peaks and dips, are left out.", "A reflectance is a flat surface's at normal incidence, and the colour is that of its mirror reflection in daylight. They and ε are means over polarisations. The film is free-standing and has that mean ε, and the sunlight is AM1.5G. The sphere is far smaller than the wavelength, and a value for a range is a mean over photon energy. The dip is the lowest clear local minimum from 390 to 750 nm, and its place is only rough.", "Correlation, which makes the electrons of a narrow f band heavier, is left out, so the real plasma energies are probably lower. r²SCAN misplaces the f levels of Yb, so the transitions from or to them are unreliable.", "The remaining notes are on the crystal's structure and ground state.", "r²SCAN binds trivalent Yb too weakly, by about 0.6 eV for each Yb atom beyond its usual error, and divalent YbCl₂ by 0.4, in our tests against measurement."], "caution": "The crystal's structure or ground state is in some doubt; see the notes after the results.", "values": {"unscreened_plasma_energy_of_free_electrons_eV": null, "polarisation_of_plasmon_and_onset": "none, as they are those of the mean ε", "lowest_plasmon_eV": null, "interband_onset_eV": null, "reflectance_percent": {"450 nm": 17, "550 nm": 14, "633 nm": 16, "650 nm": 17}, "permittivity_at_633_nm": {"ε1": 3.7, "ε2": 2.6}, "dip_in_reflectance": {"wavelength_nm": 560, "reflectance_percent": 14}, "interband_ε2": {"0.5 eV": 5.9, "0.75 eV": 5.3, "1 eV": 6.4, "1.25 eV": 6.4, "1.5 eV": 5.2, "2 eV": 2.5, "3 eV": 1.5, "5 eV": 5.9}, "colour_CIELAB": {"L*": 45, "a*": 2, "b*": -4, "C*": 5}, "sunlight_absorbed_by_an_opaque_piece_percent": 78, "daylight_through_a_10_nm_film_percent": 80, "width_of_hyperbolic_range_eV": 0.0, "absorption_of_a_small_sphere_in_water_um2_per_um3": {"400 to 700 nm": 6.9, "700 to 1350 nm": 7.6}, "mean_interband_ε2_from_800_to_2500_nm": 5.9}, "structure": {"cell": {"a": 5.775, "b": 10.153, "c": 6.04, "beta": 91.28}, "sites": [["Li", "8j", 0.1388, 0.3201, 0.8748], ["Yb", "2a", 0, 0, 0], ["Yb", "4h", 0, 0.1737, 0.5], ["Ge", "4i", 0.3834, 0, 0.6797], ["N", "4i", 0.283, 0, 0.3556], ["N", "8j", 0.2161, 0.3451, 0.2032]], "relaxed_in": "r²SCAN", "starting_structure": "a guess, made by putting other elements into another crystal's structure, and relaxing or resizing it with learned potentials"}, "ground_state": {"method": "r²SCAN", "program": "dft", "energy_above_hull_meV_per_atom": 195, "magnetic_order": "none"}, "notes_on_the_results": {"notes": ["In this method it is a semimetal, whose few free carriers depend on how the Fermi level is smeared. Their plasma energy comes out about 0.4 eV (0.5 along b, 0.3 perpendicular to the ab plane and 0.2 along a), which is too rough to count as a value, and the plasmon gets none either.", "Up to 8 eV, the mean ε₂ of the transitions between bands has local peaks of 6.6 at 1.1 eV, 5.8 at 5.0 eV and 6.6 at 6.8 eV. It is already over 1 at 0.3 eV, the lowest energy that is looked at, so no onset is given.", "At 633 nm, depending on the polarisation, the reflectance runs from 14 to 18%, a contrast of 5 points by the unrounded values.", "Between 0.5 and 5 eV, a small sphere of it in water absorbs with its most prominent peak at 1.80 eV, where its cross-section for each volume is 11 μm² per μm³ and ε is 3.0 + 4.1i for the polarisation that absorbs most. By 5 eV that cross-section has risen further, to 26. The sphere's plasmon needs ε₁ near −3.5 and a small ε₂.", "The remaining notes are on the crystal's structure and ground state.", "r²SCAN puts ytterbium's filled 4f states too high, which often closes a gap. In that functional the crystal's electrons nearly fill whole bands, so the real one may well be a semiconductor.", "Spin–orbit coupling takes the ground state's density of states at the Fermi level from 0.10 to 2.07 per eV per atom. So large a change may come from a sharp peak, and is then unreliable."]}, "run_times": {"this_property": ["r²SCAN single point with independent-particle optics (15 atoms, 360 k-points, 180-point k-mesh for the optics, 145 bands, k·p interpolation between the k-points): 3.5 min on 16 vCPUs (Intel Xeon)."]}}